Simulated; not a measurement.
{"formula": "Rb2PtI6", "space_group": "Fm-3m", "property": "quasiparticle band gap", "method": {"name": "G₀W₀ from r²SCAN, without phonons or spin–orbit coupling", "program": "dft", "known_error": "In our tests on nine compounds of Fe, Co, Ni, Ru or Pt without moments, whose gaps are under 3 eV, G₀W₀ from r²SCAN missed the measured gap by 0.25 eV on average, and was usually too wide."}, "notes": ["Spin–orbit coupling on I and Pt can narrow the gap by tenths of an eV or more where their p or d states form a band edge, above all a degenerate one.", "Excitons absorb light below this gap: in our calculations on halides by 0.1 eV in a network with a narrow gap, as in PbI₂, and by 0.5 to 2.3 eV where the gap is wide or the complexes are separate, as in NaCl, LiF and Cs₂TiBr₆.", "The DFT code gives the quasiparticle levels, and our own scripts extrapolate them in plane waves and k-points and interpolate them onto a denser mesh of k-points."], "caution": "Some of these results are doubtful; see the notes after them.", "structure": {"cell": {"a": 11.178}, "sites": [["Rb", "8c", 0.25, 0.25, 0.25], ["Pt", "4a", 0, 0, 0], ["I", "24e", 0.2403, 0, 0]], "relaxed_in": "r²SCAN+rVV10", "starting_structure": "a measured one from the Crystallography Open Database"}, "values": {"band_gap_eV": 1.72, "gap_type": "direct, or nearly so", "valence_top_at": "X", "conduction_bottom_at": "X", "least_direct_gap_eV": 1.72, "numerical_error_eV": 0.14, "quasiparticle_weight_at_valence_top": 0.74, "quasiparticle_weight_at_conduction_bottom": 0.76, "gap_between_the_same_states_in_r²SCAN_eV": 0.5, "gap_between_the_same_states_with_bare_exchange_eV": 6.1, "band_gap_with_spin_orbit_eV": null}, "measured": ["Measured: band gap 1.33 eV (powder).", "Measured: optical gap 1.33 eV (powder)."], "ground_state": {"method": "r²SCAN+rVV10", "program": "dft", "energy_above_hull_meV_per_atom": 0, "band_gap_eV": 0.45, "band_gap_with_spin_orbit_eV": 0.37, "magnetic_order": "none"}, "notes_on_the_results": {"notes": ["G₀W₀ starts from r²SCAN without rVV10, whose gap on this structure is 0.47 eV.", "Other k-points, in another valley or along a flat band, lie so near an edge in energy that whether the gap is direct is too close to tell. Taken at face value, the valence band is about as high at Γ as at X.", "In r²SCAN+rVV10 the valence-band top is at Γ, where G₀W₀'s band is too near its own top to tell which is higher.", "On 27 k-points, with the screening and the empty bands cut off at 100 eV, G₀W₀'s gap is an unconverged 1.82 eV. Extrapolating the mesh, from 16 and 27 points, changes that by +0.05 eV. Extrapolating the basis, by runs with harder PAW files and cutoffs of up to 260 eV on a coarser mesh, and by a remainder that is fitted to higher cutoffs in small cells, changes it by −0.15 eV. An edge lies between the mesh's points, where the correction is interpolated. The numerical error is about ±0.14 eV, mostly from carrying the basis's effect from the coarser mesh to the edge states.", "G₀W₀ more than doubles r²SCAN's gap, so it depends more than usual on that start. In our tests on 14 such crystals, a start from HSE06 gave 0.1 to 1.3 eV more, with a median of 0.45.", "The gap with spin–orbit coupling isn't given as a value. The coupling leaves r²SCAN with a least direct gap of 0.57 eV, too narrow to rule out an inversion of the bands. Adding its shifts all the same would leave 1.65 eV, which may be far out. If the bands are inverted, the shifts go to the wrong states, and that figure is too wide by about twice r²SCAN's inverted gap.", "The remaining notes are on the crystal's structure and ground state.", "An estimate puts this formula's other structure higher. It rests on a stored DFT result in the DFT code's r²SCAN, shifted by a fit to the scale of the DFT code's r²SCAN+rVV10. Only the shift depends on a structure that a learned potential relaxed."]}, "run_times": {"this_property": ["G₀W₀@r²SCAN quasiparticle energies with their ground state, 5 runs (9 atoms): from 8 s (1 k-point, 862 bands, 100 eV screening cutoff) to 32 s (3×3×3 k-mesh, 862 bands, 100 eV screening cutoff) on 4 vCPUs (Intel Xeon), summing to 1.9 min.", "G₀W₀@r²SCAN quasiparticle energies with their ground state (9 atoms, 1 k-point, 3,393 bands, 260 eV screening cutoff): 53 s on 16 vCPUs (Intel Xeon).", "r²SCAN+rVV10 single point with band energies (9 atoms, 4×4×4 k-mesh, bands at 4 k-points): 6 s on 4 vCPUs (Intel Xeon).", "r²SCAN single point, 2 runs (9 atoms): 5 s (3×3×3 k-mesh) and 8 s (5×5×5 k-mesh) on 4 vCPUs (AMD EPYC).", "r²SCAN single point with band energies, 3 runs (9 atoms, 4×4×4 k-mesh): from 10 s (bands at 11 k-points) to 14 s (bands at 12 k-points) on 4 vCPUs (AMD EPYC), summing to 37 s.", "r²SCAN+SOC single point with band energies (9 atoms, 4×4×4 k-mesh, with a search for the band edges over many further k-points): 7 s on 16 vCPUs (AMD EPYC).", "Together these used 27 vCPU-minutes."]}}